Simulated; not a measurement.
{"formula": "CaTe2", "space_group": "Pa-3", "property": "point defect", "of": {"defect": "As on Te's site"}, "method": {"name": "DD-RSH-CAM supercell at one k-point, with the atoms held where r²SCAN+rVV10 left them after a search in PBEsol, and corrected for its size", "program": "VASP 6.6.1, with our DFT code for the band gap and the permittivities, and pydefect 0.10.1 for the correction", "known_error": "Four deep acceptors' levels were 0.4 to 1.2 eV deeper than measured."}, "notes": ["Charges from +3 to −1 were calculated, in a supercell of 48 atoms whose images lie 13.0 Å apart. There, at one mean-value k-point, away from Γ, VASP relaxed 20 defect structures with PBEsol, and then, with r²SCAN+rVV10, the best at each charge that the defect held. A relaxation stops, often at its first step in the second functional, once it is predicted to gain under 4 meV more in the first or 8 meV in the second, and that gain is counted. One that runs out of steps may have up to 50 meV left. The size correction (after Kumagai and Oba) uses a static permittivity of 8.9.", "The remaining notes are on the crystal's structure and ground state.", "The gap in r²SCAN+rVV10 is typically 20 to 30% too narrow, by our tests.", "With spin–orbit coupling a gap in r²SCAN+rVV10 is usually too narrow, so it needn't be nearer the real one than the gap without."], "caution": "Some of these results are doubtful; see the notes after them.", "values": {"host_band_gap_eV": 2.96, "stable_charges": [3, 1, 0, -1], "transition_levels": [{"charges": "+3/+1", "above_valence_band_eV": 0.27, "below_conduction_band_eV": 2.7}, {"charges": "+1/0", "above_valence_band_eV": 1.21, "below_conduction_band_eV": 1.75}, {"charges": "0/-1", "above_valence_band_eV": 1.33, "below_conduction_band_eV": 1.64}]}, "structure": {"cell": {"a": 7.522}, "sites": [["Ca", "4a", 0, 0, 0], ["Te", "8c", 0.3937, 0.3937, 0.3937]], "relaxed_in": "r²SCAN+rVV10", "starting_structure": "a guess, made by putting other elements into another crystal's structure, and relaxing or resizing it with learned potentials"}, "ground_state": {"method": "r²SCAN+rVV10", "program": "our DFT code", "energy_above_hull_meV_per_atom": 86, "magnetic_order": "none"}, "notes_on_the_results": {"notes": ["VASP then ran DD-RSH-CAM on five of the defect's structures and on the perfect cell, with the atoms held. Those are the states that were stable in r²SCAN or might become so, and the hybrid hasn't tested any other charge. The valence-band top is the perfect cell's highest level, moved by r²SCAN's step from its k-point to the true top, and the gap of 3.0 eV is DD-RSH-CAM's by our DFT code. These values leave out spin–orbit coupling, which narrows the ground state's gap by 0.12 eV. DD-RSH-CAM's share of exact exchange falls from 100% at short range to 16% at long range, which is the inverse of the crystal's electronic permittivity, and is half way between at 0.4 Å.", "As the Fermi level rises through the gap, the defect's charge goes from +3 to +1, then 0, then −1. (+3/+1) lies 0.27 eV above the valence-band top and 2.70 eV below the conduction-band bottom. It takes more than one electron at once (negative U), and there the charge +2 lies 0.24 eV higher. (+1/0) lies 1.21 eV above the valence-band top and 1.75 eV below the conduction-band bottom. (0/−1) lies 1.33 eV above the valence-band top and 1.64 eV below the conduction-band bottom.", "Counting from the valence-band top, the study from r²SCAN+rVV10's energies, in HSE06's gap of 2.6 eV, has (+3/+1) at 0.08 eV; (+1/0) at 0.89 eV; (0/−1) at 1.02 eV. That puts (+3/+1) 2.51 eV, (+1/0) 1.70 eV and (0/−1) 1.57 eV below HSE06's conduction-band bottom.", "At a charge of −1, it has 2 Te at 2.63 to 2.93 Å and 3 Ca at 2.99 to 3.16 Å, where Te had 1 Te at 2.77 Å and 3 Ca at 3.17 Å, and lies 0.6 Å off the site, and one Te atom has moved 0.9 Å towards the defect's site. At a charge of 0, with one unpaired electron and 89% of the atoms' spin on two Te and one As, it has 2 Te at 2.61 to 2.77 Å and 2 Ca at 2.96 to 3.05 Å, where Te had 1 Te at 2.77 Å and 3 Ca at 3.17 Å (of which 1 Ca is now 4.23 Å away), and lies 1.0 Å off the site. At a charge of +1, it has 2 Te at 2.61 to 2.64 Å and 2 Ca at 2.91 to 3.15 Å, where Te had 1 Te at 2.77 Å and 3 Ca at 3.17 Å (of which 1 Ca is now 4.84 Å away), and lies 1.5 Å off the site. At a charge of +3, it has 5 Te at 2.59 to 3.14 Å and 2 Ca at 3.07 to 3.32 Å, where Te had 1 Te at 2.77 Å and 3 Ca at 3.17 Å (of which 2 Ca are now 3.65 to 3.95 Å away), and lies 2.4 Å off the site, and one Te atom has moved 2.6 Å towards the defect's site.", "At a charge of +3 at least one starting structure didn't settle, or rearranged the whole cell, and is left out. That near the valence-band top, and at so high a charge, (+3/+1) may not lie in the gap at all, given the error of the correction for the cell's size.", "At a charge of +3 it has moved so far that it is really an interstitial beside a vacancy. Only the nearest neighbours are listed, so longer bonds may be left out.", "The charge 0 is stable by only 0.06 eV, which is within this method's error, so it may not be stable at all.", "The remaining notes are on the crystal's structure and ground state.", "Another structure of this formula, one built by analogy with a form of BaTe₂, in space group I4/mcm, lies 40 meV per atom below the crystal."]}, "run_times": {"this_property": ["Our DFT code, r²SCAN DFPT permittivity and Born charges with their ground state (12 atoms, 32 k-points, further k-points of its own for the field's response): 12 s on 16 vCPUs (Intel Xeon).", "Our DFT code, RPA@r²SCAN dielectric matrix at one q-point with its ground state (12 atoms, 1 k-point, 1,776 empty bands, 150 eV screening cutoff): 50 s on 16 vCPUs (Intel Xeon).", "Our DFT code, DD-RSH-CAM single point (12 atoms, 3×3×3 k-mesh): 70 s on 16 vCPUs (Intel Xeon).", "Our DFT code, DD-RSH-CAM's screened stand-in single point with band energies (12 atoms, 3×3×3 k-mesh, bands at 3 k-points): 2.5 min on 16 vCPUs (Intel Xeon).", "Our DFT code, r²SCAN single point, 2 runs (12 atoms): 3 s (3×3×3 k-mesh) and 4 s (5×5×5 k-mesh) on 4 vCPUs (AMD EPYC).", "Our DFT code, r²SCAN single point with band energies, 4 runs (12 atoms): from 5 s (3×3×3 k-mesh, bands at 17 k-points) to 7 s (54 k-points, bands at 4 k-points) on 4 vCPUs, summing to 25 s.", "Our DFT code, HSE06 single point with band energies (12 atoms, 3×3×3 k-mesh, bands at 3 k-points): 71 s on 16 vCPUs (Intel Xeon).", "Our DFT code, r²SCAN DFPT Γ-point phonons, permittivity and Born charges with their ground state (12 atoms, 32 k-points, further k-points of its own for the field's response): 58 s on 16 vCPUs (Intel Xeon).", "pydefect, finite-size charge corrections, 26 runs: 1 to 3 s each on 4 vCPUs (AMD EPYC), summing to 51 s.", "Its runs, timed or not, include those on the perfect crystal, and the semilocal search for the defect's structures."]}}